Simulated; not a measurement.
{"formula": "Zr4Co2Al5", "space_group": "P2/m", "property": "plasma frequency and Fermi velocity", "method": {"name": "r²SCAN", "program": "The DFT code and BoltzTraP2 26.3.1", "known_error": "In our tests on 28 metals, its plasma frequencies missed the measured ones by 13% in the median and were mostly too high, most of all in the magnets Fe and FeSn, at 1.7 and 2.6 times the measured."}, "notes": ["BoltzTraP2 interpolated the bands from 1053 irreducible k-points. The sums over the Fermi surface are at 300 K, without spin–orbit coupling. The plasma frequency is Drude's, unscreened. All electrons are taken to have one mean free path λ, which isn't calculated. Correlations that make electrons heavier are left out.", "These are the figures of the magnetic order that is given, and can change much with that order.", "The remaining notes are on the crystal's structure and ground state.", "r²SCAN puts the magnetic metals Cr, Fe and Co too low in energy beside many of their compounds, so one that has been made can seem unstable, most of all where that element is among its competing phases.", "r²SCAN can give a metal moments that are too large, or that the real one lacks, and can choose the wrong order."], "values": {"plasma_frequency_eV": 2.44, "rms_fermi_velocity_1e5_m_per_s": 3.06, "resistivity_times_mean_free_path_1e-16_ohm_m2": 26.8, "lowest_plasma_frequency_eV": 1.92, "highest_plasma_frequency_eV": 3.19, "resistivity_times_mean_free_path_along_best_axis_1e-16_ohm_m2": 16.2, "resistivity_times_mean_free_path_along_worst_axis_1e-16_ohm_m2": 42.6}, "structure": {"cell": {"a": 6.986, "b": 3.184, "c": 8.815, "beta": 94.35}, "sites": [["Zr", "2m", 0.2717, 0, 0.5552], ["Zr", "2m", 0.3316, 0, 0.1357], ["Co", "2n", 0.4295, 0.5, 0.3593], ["Al", "1b", 0, 0.5, 0], ["Al", "2n", 0.0512, 0.5, 0.3117], ["Al", "2n", 0.3157, 0.5, 0.8439]], "relaxed_in": "r²SCAN", "starting_structure": "a calculated one from the Alexandria database"}, "ground_state": {"method": "r²SCAN", "program": "dft", "energy_above_hull_meV_per_atom": 126, "magnetic_order": "antiferromagnetic"}, "notes_on_the_results": {"notes": ["The plasma frequency is 3.19 eV along b, 1.98 at 10° from [101] and 1.92 at 23° from [10−1], with a root mean square of 2.44. On their own k-mesh, these sums have 0.43 states per eV and atom at the Fermi level.", "The resistivity times λ is 16.2 × 10⁻¹⁶ Ω m² along b, 37.4 at 14° from the normal to the ab plane and 42.6 at 14° from a, with a harmonic mean of 26.8."]}, "run_times": {"this_property": ["r²SCAN single point with band energies, 9 runs (22 atoms, 240 k-points, spin-polarised): from 1.8 min (bands at 154 k-points) to 5.1 min (bands at 351 k-points) on 16 vCPUs (Intel Xeon), summing to 26 min.", "BoltzTraP2, band interpolation and Boltzmann transport, 4 runs (22 atoms): from 4 s (22 bands, 55 irreducible k-points) to 12 s (24 bands, 1,053 irreducible k-points) on 4 vCPUs (AMD EPYC), summing to 26 s.", "Together these used 7.0 vCPU-hours."]}}